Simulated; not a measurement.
{"material": "A free film of tetragonal (P4₂/nmc) ZrO2 with (101) faces, 6 layers of cations thick, in a 1×2 cell, at its crystal's own lattice, bare", "series": ["A free film of tetragonal (P4₂/nmc) ZrO2 with (101) faces, 6 layers of cations thick, at its crystal's own lattice, bare. What changes is the cell, in which a larger one allows more reconstructions.", "A free film of a compound in the phase tetragonal (P4₂/nmc) with (101) faces, 6 layers of cations thick, in a 1×2 cell, at its crystal's own lattice, bare. What changes is the compound.", "A free film of tetragonal (P4₂/nmc) ZrO2 with (101) faces, in a 1×2 cell, at its crystal's own lattice, bare. What changes is the thickness."], "method": "Plane-wave PAW DFT in VASP 6.6.1, with static nuclei and a 600 eV cutoff, on a neutral periodic film of Zr48O96 with 14 Å of vacuum and a dipole correction. It was cut from the crystal's r²SCAN+rVV10 structure (indexed on a cell of 3.595, 3.595 and 5.204 Å at 90.0°, 90.0° and 90.0°), with a face of 7.189 × 14.550 Å at 60.4°. Energies are on a 1×1 k-mesh that is shifted off Γ. Levels are on a 2×1 one with Γ, which can miss a band's edge, and so are HSE06's energies, as differences from r²SCAN+rVV10's. One-shot HSE06 is HSE06's energy and levels on r²SCAN+rVV10's orbitals, without self-consistency. There is no vibrational energy, substrate or electrode. The learned potential PET-MAD, with an electrostatic term of ours, relaxed 417 arrangements of a face on 1 cut between the layers of cations, with the inside held, and then 25 whole films. It also relaxed 2 starts made from the forms that like films take at another thickness or strain, in a smaller cell or in a like compound. With steps from PET-MAD, r²SCAN+rVV10 relaxed 2 structures, and this is the lowest that keeps the phase. The others ended +0.03 eV from it. No larger cell was searched, and no other phase unless this film or a like one fell into it. Every atom was free, with no symmetry. The other functionals' values are single points on that structure and on its crystal's. By our own marks, a film keeps its phase if at most a twentieth of its middle layers' bonds break, as few are new, and as vectors they lie within 0.3 Å of the crystal's on average, and keep 40% of the differences between their lengths. A bond that moves by over 1.2 Å counts as broken.", "known_errors": ["r²SCAN+rVV10's bare surface energies, as means over Wulff shapes, against 17 measured on oxides, nearly all by calorimetry on powders: 28% off on average (our mark is 25%), and 7 are too large in size; the changes between them are 79% off (mark 50%), and 37 of 49 go the right way. This missed our marks. The measurements disagree too: monoclinic ZrO2 has 3.45 J/m² by its heat of solution (Radha et al., 2009), and 1.93 by that of adsorbing water (Drazin and Castro, 2015).", "r²SCAN+rVV10's shifts of the outer atoms, against 18 from diffraction on TiO2, Al2O3, MgO and ZnO: 64% off on average (our mark is 40%), and 12 are too large in size; 16 of 18 have the right sign. This missed our marks.", "The crystals' ionisation energies in HSE06, one-shot or self-consistent, against 9 from photoemission on oxides and GaN: 7% off on average (our mark is 10%), and 3 are too large in size; the changes between them are 71% off (mark 50%), and 24 of 27 go the right way. This missed our marks.", "A search with twice the effort, from another seed, found a lower form, by over 0.02 J/m², in 0 of 40 bare films that keep their phase. The largest gain was 0.00 J/m², or 0% of their mean surface energy.", "The records give the forms so found, but a film with no such start may have missed as much.", "In PBEsol, Quantum ESPRESSO's energies for each area differ from VASP's by 1.1% on average, in 82 of our bare films.", "On average over the 319 of our bare ZrO2 films that had both, one-shot HSE06 differs from self-consistent HSE06 by 0.2% in the energy for each area, +0.05 eV (+0.6%) in the ionisation energy and +0.12 eV (+2.4%) in the gap."], "thickness_at_the_crystal's_density_nm": 1.77, "r²SCAN+rVV10_phase": "Of the 192 bonds that its middle has as cut, it has broken 0, and it has made 0 new. As vectors they lie 0.04 Å from the crystal's, and have 96% of the differences between their lengths. The coordination there is 6.7. So it keeps its phase.", "energies": {"about": "The film's energy over that of its crystal, for the area of its two faces, so it's their mean.", "surface_energy_J_per_m2": {"r²SCAN+rVV10": 1.444, "r²SCAN": 1.216, "PBEsol": 1.165, "LDA": 1.393, "one-shot HSE06": 1.122, "spread_as_percent_of_the_main_value": 22}, "the_compound's_usual_phase": "monoclinic (P2₁/c)", "the_film's_energy_over_that_phase's_crystal_meV_per_cation": {"r²SCAN+rVV10": 402.5, "r²SCAN": 367.5, "PBEsol": 354.3, "LDA": 384.3, "one-shot HSE06": 362.0}, "its_own_crystal's_part_of_that_meV_per_cation": {"r²SCAN+rVV10": 60.9, "r²SCAN": 79.8, "PBEsol": 78.7, "LDA": 54.7, "one-shot HSE06": 96.6}}, "r²SCAN+rVV10_stress": {"about": "The film's stress beyond its crystal's, as the mean of its two faces. It's positive where a face would shrink, and x is along the cell's first axis.", "surface_stress_N_per_m": {"xx": 3.26, "yy": 4.54, "xy": -0.01}}, "levels_eV": {"the_top's_vacuum_over_the_bottom's": {"r²SCAN+rVV10": 0.0, "r²SCAN": 0.0, "PBEsol": 0.0, "LDA": 0.0}, "about_the_edges": "Against the vacuum beside each face. The film's own edges are its last filled and first empty levels, wherever in the film they lie. The crystal's edges are those of the bulk, placed by the mean potential at the middle layers' cations, so they leave out surface states and confinement.", "the_film's_own_edges": {"r²SCAN+rVV10": {"top": {"ionisation_energy": 7.34, "electron_affinity": 2.87}, "bottom": {"ionisation_energy": 7.34, "electron_affinity": 2.87}, "gap": 4.47}, "one-shot HSE06": {"top": {"ionisation_energy": 8.07, "electron_affinity": 2.39}, "bottom": {"ionisation_energy": 8.07, "electron_affinity": 2.38}, "gap": 5.68}}, "the_crystal's_edges": {"r²SCAN+rVV10": {"top": {"ionisation_energy": 7.53, "electron_affinity": 2.95}, "bottom": {"ionisation_energy": 7.53, "electron_affinity": 2.94}, "gap": 4.59}, "one-shot HSE06": {"top": {"ionisation_energy": 8.25, "electron_affinity": 2.46}, "bottom": {"ionisation_energy": 8.25, "electron_affinity": 2.45}, "gap": 5.79}}}, "r²SCAN+rVV10_structure": {"about": "Coordinations are Hoppe's effective ones, with their weighted bond lengths. An anion's charge is Bader's, with its hydrogens'. A face's anions are those down to 1.2 Å under its outer layer of cations.", "space_group_within_0.05_A": "P2_1/c", "its_cut_leaves_two_like_faces": true, "the_crystal": {"coordination": 6.7, "bond_A": 2.156, "bader_charge_e": 2.69, "anions": ["16 O on 4 cations at 2.23 Å, -1.34 e"]}, "layers_of_cations_from_the_top": {"coordination": [5.6, 6.8, 6.7, 6.7, 6.8, 5.6], "bond_A": [2.135, 2.157, 2.158, 2.158, 2.157, 2.135], "bader_charge_e": [2.66, 2.69, 2.69, 2.69, 2.69, 2.66]}, "spacings_between_them_A": [2.916, 2.953, 2.951, 2.952, 2.915], "their_changes_from_the_crystal's_percent": [-1.4, -0.2, -0.2, -0.2, -1.4], "each_face's_anions_and_any_foreign_ones_inside": {"top": ["4 O on 2 cations at 2.07 Å, -1.30 e", "4 O on 3 cations at 2.21 Å, -1.35 e", "8 O on 4 cations at 2.22 Å, -1.34 e"], "bottom": ["4 O on 2 cations at 2.07 Å, -1.30 e", "4 O on 3 cations at 2.21 Å, -1.35 e", "8 O on 4 cations at 2.22 Å, -1.34 e"]}, "cell_A": [[7.189, 0.0, 0.0], [7.189, 12.649, 0.0], [0.0, 0.0, 30.6]], "fractional_positions": {"O": "0.1326 0.6518 0.7707; 0.0642 0.1516 0.7707; 0.5642 0.1516 0.7707; 0.6322 0.6516 0.7706; 0.6080 0.3730 0.7615; 0.6456 0.8731 0.7615; 0.1079 0.3731 0.7615; 0.1457 0.8731 0.7615; 0.2461 0.4860 0.7195; 0.7462 0.4858 0.7194; 0.7818 0.9859 0.7194; 0.2817 0.9860 0.7194; 0.8175 0.7004 0.7112; 0.2815 0.2005 0.7112; 0.7816 0.2005 0.7112; 0.3173 0.7005 0.7112; 0.4202 0.3144 0.6740; 0.4508 0.8144 0.6740; 0.9204 0.3143 0.6740; 0.9506 0.8144 0.6740; 0.9528 0.5326 0.6646; 0.4528 0.5326 0.6646; 0.4817 0.0327 0.6646; 0.9817 0.0326 0.6646; 0.5988 0.6464 0.6250; 0.0987 0.6463 0.6250; 0.1084 0.1463 0.6249; 0.6083 0.1464 0.6249; 0.6259 0.3638 0.6160; 0.1259 0.3638 0.6160; 0.1464 0.8638 0.6160; 0.6463 0.8638 0.6160; 0.2617 0.4776 0.5772; 0.7616 0.4776 0.5772; 0.7828 0.9776 0.5772; 0.2828 0.9776 0.5772; 0.3013 0.6946 0.5674; 0.8013 0.6947 0.5673; 0.8092 0.1947 0.5673; 0.3092 0.1947 0.5673; 0.4409 0.8091 0.5288; 0.9409 0.8091 0.5288; 0.4406 0.3091 0.5288; 0.9406 0.3091 0.5288; 0.9657 0.5252 0.5193; 0.4657 0.5252 0.5193; 0.4837 0.0252 0.5193; 0.9837 0.0252 0.5192; 0.6010 0.6399 0.4807; 0.1010 0.6399 0.4807; 0.6190 0.1399 0.4807; 0.1190 0.1399 0.4807; 0.6437 0.8560 0.4712; 0.6439 0.3560 0.4712; 0.1437 0.8560 0.4712; 0.1439 0.3560 0.4712; 0.7754 0.4705 0.4326; 0.2754 0.4705 0.4326; 0.7834 0.9705 0.4326; 0.2834 0.9705 0.4326; 0.3019 0.6875 0.4227; 0.8018 0.6875 0.4227; 0.8230 0.1875 0.4227; 0.3230 0.1875 0.4227; 0.9383 0.8013 0.3840; 0.4383 0.8014 0.3840; 0.9588 0.3014 0.3839; 0.4588 0.3014 0.3839; 0.9763 0.5189 0.3750; 0.4763 0.5189 0.3750; 0.9857 0.0189 0.3750; 0.4857 0.0189 0.3750; 0.1031 0.6325 0.3353; 0.6031 0.6325 0.3353; 0.1316 0.1326 0.3353; 0.6316 0.1326 0.3353; 0.6339 0.8509 0.3260; 0.1338 0.8509 0.3260; 0.6642 0.3509 0.3260; 0.1642 0.3509 0.3260; 0.2672 0.9647 0.2887; 0.7672 0.9647 0.2887; 0.3030 0.4648 0.2887; 0.8030 0.4648 0.2887; 0.3030 0.6793 0.2806; 0.8030 0.6793 0.2806; 0.8382 0.1793 0.2805; 0.3382 0.1793 0.2805; 0.4390 0.7921 0.2385; 0.9390 0.7921 0.2385; 0.4765 0.2922 0.2384; 0.9764 0.2922 0.2384; 0.9522 0.0137 0.2293; 0.4521 0.0136 0.2293; 0.0202 0.5137 0.2293; 0.5202 0.5137 0.2293", "Zr": "0.4331 0.2965 0.7418; 0.9330 0.2965 0.7418; 0.4737 0.7965 0.7418; 0.9737 0.7965 0.7418; 0.4207 0.5517 0.7382; 0.9758 0.0516 0.7382; 0.4758 0.0516 0.7382; 0.9207 0.5515 0.7381; 0.2726 0.4626 0.6452; 0.7726 0.4625 0.6452; 0.8019 0.9626 0.6452; 0.3019 0.9626 0.6452; 0.7804 0.7146 0.6442; 0.2903 0.2145 0.6442; 0.7904 0.2145 0.6441; 0.2804 0.7145 0.6441; 0.6204 0.6259 0.5485; 0.1204 0.6258 0.5484; 0.6277 0.1259 0.5484; 0.1277 0.1259 0.5484; 0.1235 0.3768 0.5479; 0.6235 0.3768 0.5479; 0.1227 0.8768 0.5479; 0.6227 0.8768 0.5479; 0.9620 0.7883 0.4520; 0.4620 0.7883 0.4520; 0.4611 0.2883 0.4520; 0.9611 0.2883 0.4520; 0.4569 0.5392 0.4515; 0.9569 0.5392 0.4515; 0.4643 0.0393 0.4515; 0.9644 0.0393 0.4515; 0.3040 0.9507 0.3558; 0.8040 0.9507 0.3558; 0.2943 0.4508 0.3558; 0.7943 0.4508 0.3558; 0.7828 0.7027 0.3547; 0.2828 0.7027 0.3547; 0.8116 0.2027 0.3547; 0.3116 0.2027 0.3547; 0.6636 0.1136 0.2618; 0.1636 0.1136 0.2618; 0.6090 0.6137 0.2618; 0.1090 0.6136 0.2618; 0.6109 0.8688 0.2582; 0.1109 0.8688 0.2582; 0.6515 0.3688 0.2582; 0.1515 0.3688 0.2582"}}, "run_times": ["a crystal's r²SCAN+rVV10 relaxation in VASP, with steps from PET-MAD, 2 runs (12 atoms): 274 to 305 s each on 16 vCPUs (AMD EPYC).", "a search of the faces with the learned potential PET-MAD, 4 runs (72 to 144 atoms): 197 to 1,088 s each on 16 vCPUs (Intel Xeon).", "a film's r²SCAN+rVV10 relaxation in VASP, with steps from PET-MAD (72 atoms): 2,153 s on 16 vCPUs (AMD EPYC).", "a film's r²SCAN+rVV10 relaxation in VASP, with steps from PET-MAD, 2 runs (144 atoms): 2,144 to 2,809 s each on 32 vCPUs (AMD EPYC, Intel Xeon).", "relaxations with the learned potential PET-MAD, 3 runs (72 to 144 atoms): 55 to 176 s each on 8 vCPUs (AMD EPYC).", "a film's single points in VASP, in r²SCAN+rVV10, r²SCAN, PBEsol and the LDA, with Bader's charges by critic2 (144 atoms): 4,943 s on 32 vCPUs (AMD EPYC).", "a film's one-shot HSE06 single point in VASP, after one in r²SCAN+rVV10 (144 atoms): 3,883 s on 32 vCPUs (AMD EPYC).", "a crystal's single points in VASP, in r²SCAN+rVV10, r²SCAN, PBEsol and the LDA, with Bader's charges by critic2 (24 atoms): 411 s on 8 vCPUs (AMD EPYC).", "a crystal's one-shot HSE06 single point in VASP, after one in r²SCAN+rVV10 (24 atoms): 273 s on 16 vCPUs (AMD EPYC).", "a crystal's single points in VASP, in r²SCAN+rVV10, r²SCAN, PBEsol and the LDA, with Bader's charges by critic2, 2 runs (12 atoms): 155 to 179 s each on 16 vCPUs (AMD EPYC).", "a crystal's one-shot HSE06 single point in VASP, after one in r²SCAN+rVV10, 2 runs (12 atoms): 183 to 197 s each on 8 vCPUs (AMD EPYC)."]}